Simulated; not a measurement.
{"formula": "K2LiCoF6", "space_group": "Immm", "property": "refractive index and optical absorption", "method": {"name": "r²SCAN+U by independent particles, moved to HSE06's gap, without excitons, local fields, phonons or spin–orbit coupling", "program": "dft", "known_error": "We have no test on magnets, and in our tests on 54 other crystals with direct gaps over 1.2 eV, it missed the refractive index measured below the gap by 3% on average."}, "notes": ["In a magnet one shift for all transitions is crude, and those within an ion's own shell, which colour many such crystals, are missing.", "The onsets share the error of HSE06's gap. In our tests on 44 magnetic insulators of 3d metals, HSE06 missed the measured gap, mostly an edge of absorption, by 0.7 eV on average, and was usually too wide.", "The remaining notes are on the crystal's structure and ground state.", "In our tests on five chlorides and bromides, the gap in r²SCAN with a U was up to 1.5 eV too narrow. We have tested no fluoride, whose gap may be several eV too narrow.", "r²SCAN+U can choose the wrong magnetic order, or give one to a crystal that really has none.", "With a U, an order of the d orbitals can distort a crystal far more than it really does."], "structure": {"cell": {"a": 5.573, "b": 5.639, "c": 7.98}, "sites": [["K", "4i", 0, 0, 0.2506], ["Li", "2b", 0, 0.5, 0.5], ["Co", "2d", 0.5, 0, 0.5], ["F", "4j", 0.5, 0, 0.256], ["F", "8n", 0.2389, 0.2575, 0]], "relaxed_in": "r²SCAN+U (U = 2.3 eV on Co)", "starting_structure": "a calculated one from the Materials Project"}, "values": {"refractive_index_at_long_wavelengths": 1.52, "electronic_permittivity": 2.3, "refractive_index_at_589_nm": 1.53, "refractive_index_at_589_nm_by_polarisation": {"along a": 1.55, "along b": 1.54, "along c": 1.52}, "abbe_number": 38, "onset_of_direct_absorption_at_1_per_μm_eV": 4.28, "onset_above_band_gap_eV": 0.25, "onset_of_direct_absorption_at_10_per_μm_eV": 5.07, "direct_absorption_at_589_nm_per_μm": 0, "efficiency_of_an_ideal_solar_cell_0.5_μm_thick_by_direct_absorption_percent": 0.0}, "ground_state": {"method": "r²SCAN+U", "program": "dft", "energy_above_hull_meV_per_atom": 0, "magnetic_order": "antiferromagnetic"}, "notes_on_the_results": {"notes": ["Every transition is moved up by 1.61 eV, which makes the least direct gap 4.05 eV, as in HSE06. That is also its band gap, to within 0.02 eV.", "The transition across r²SCAN+U's least direct gap is forbidden or nearly so: its Kane energy 2|p|²/m is under 0.01 eV. No transition at that point up to 3.0 eV higher has a mean Kane energy of 1 eV.", "Some polarisation reaches 1 per μm at 4.26 eV, and each has done so by 4.29 eV. But they don't all reach it at once until 5.00 eV. By axis, it is first reached at 4.28 eV along a, 4.26 eV along b and 4.28 eV along c.", "Up to 11 eV, the mean ε₂, smoothed by 0.1 eV, has peaks of 2.0 at 5.3 eV, 1.0 at 6.4 eV, 1.7 at 7.9 eV and 0.91 at 9.0 eV.", "The remaining notes are on the crystal's structure and ground state.", "The crystal's structure is within 0.1 Å of space group Fm-3m.", "The crystal's relaxation began in space group Fm-3m with 10 atoms in the primitive cell, and didn't keep that symmetry."]}, "run_times": {"this_property": ["HSE06 single point with band energies (20 atoms, 36 k-points, bands at 7 k-points, spin-polarised): 40 s on 16 vCPUs (Intel Xeon).", "r²SCAN+U single point with independent-particle optics (20 atoms, 150 k-points, 75-point k-mesh for the optics, 147 bands, k·p interpolation between the k-points, spin-polarised): 67 s on 16 vCPUs (Intel Xeon).", "r²SCAN+U single point with independent-particle optics (20 atoms, 150 k-points, 1 k-point for the optics, 38 empty bands, spin-polarised): 41 s on 16 vCPUs (Intel Xeon).", "Together these used 39 vCPU-minutes."]}}